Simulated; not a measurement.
{"formula": "V12NiGa3", "space_group": "Pmmm", "property": "electric field gradients and quadrupole couplings", "method": {"name": "r²SCAN", "program": "our DFT code", "known_error": "In our tests on 74 crystals, none a known magnet or with a U, 83 quadrupole couplings lay typically 10% from the measured ones, but small ones can be far off, and in four salts with nearly degenerate d orbitals Fe's Mössbauer splittings were mostly 1.6 to 3 times too large."}, "notes": ["The gradients are for atoms at rest. Vzz is the tensor's principal value of largest size. A coupling is the size of eQVzz/h, for the isotope's tabulated quadrupole moment Q (Stone, IAEA, INDC(NDS)-0833, 2021). A site's number counts its element's sites in the structure's order.", "The gradient at Ni is less sure than the known error says. In our repeats of gradients over 0.3 × 10²¹ V/m² that passed our other checks, our DFT code's and VASP's sizes differed by over a quarter at 17 of 48 sites of Ni and 12 of 44 of Ir, against 4% of all others.", "The gradients are those of the magnetic state, whose order, uneven filling of the orbitals or slight distortion can give a site a gradient or an asymmetry that the structure's symmetry forbids. Where it makes a site's atoms differ, the largest is given. An NQR line leaves out the hyperfine field of that order, which would split it.", "The remaining notes are on the crystal's structure and ground state.", "r²SCAN can give a metal moments that are too large, or that the real one lacks, and can choose the wrong order."], "caution": "Some of these results are doubtful; see the notes after them.", "values": {"sites": {"V1": {"Vzz_1e21_V_per_m2": -1.72, "asymmetry": 0.86, "isotope": "51V", "quadrupole_coupling_size_MHz": 2.17, "highest_NQR_line_MHz": 0.428}, "V2": {"Vzz_1e21_V_per_m2": 3.6, "asymmetry": 0.1, "isotope": "51V", "quadrupole_coupling_size_MHz": 4.52, "highest_NQR_line_MHz": 0.968}, "V3": {"Vzz_1e21_V_per_m2": 4.25, "asymmetry": 0.27, "isotope": "51V", "quadrupole_coupling_size_MHz": 5.34, "highest_NQR_line_MHz": 1.14}, "V4": {"Vzz_1e21_V_per_m2": -0.91, "asymmetry": 0.01, "isotope": "51V", "quadrupole_coupling_size_MHz": 1.15, "highest_NQR_line_MHz": 0.246}, "V5": {"Vzz_1e21_V_per_m2": 2.46, "asymmetry": 0.24, "isotope": "51V", "quadrupole_coupling_size_MHz": 3.1, "highest_NQR_line_MHz": 0.66}, "Ni": {"Vzz_1e21_V_per_m2": -0.78, "asymmetry": 0.02, "isotope": "61Ni", "quadrupole_coupling_size_MHz": 3.07, "highest_NQR_line_MHz": 1.54}, "Ga1": {"Vzz_1e21_V_per_m2": -0.21, "asymmetry": 0.18, "Vzz_axis": "along a", "isotope": "69Ga", "quadrupole_coupling_size_MHz": 0.87, "highest_NQR_line_MHz": 0.437}, "Ga2": {"Vzz_1e21_V_per_m2": 0.09, "asymmetry": 0.78, "Vzz_axis": "along c", "isotope": "69Ga", "quadrupole_coupling_size_MHz": 0.363, "highest_NQR_line_MHz": 0.199}}}, "structure": {"cell": {"a": 4.736, "b": 4.727, "c": 9.497}, "sites": [["V", "2m", 0, 0.255, 0], ["V", "2n", 0, 0.2461, 0.5], ["V", "2s", 0.5, 0, 0.1164], ["V", "2s", 0.5, 0, 0.3685], ["V", "4x", 0.2555, 0.5, 0.2461], ["Ni", "1f", 0.5, 0.5, 0], ["Ga", "1h", 0.5, 0.5, 0.5], ["Ga", "2q", 0, 0, 0.2497]], "relaxed_in": "r²SCAN", "starting_structure": "a calculated one from the Alexandria database"}, "ground_state": {"method": "r²SCAN", "program": "our DFT code", "energy_above_hull_meV_per_atom": 34, "magnetic_order": "antiferromagnetic", "kind_of_order_is_decided_in_this_method": false}, "notes_on_the_results": {"notes": ["At Ga1, a coarser mesh of k-points changes the gradient by 6%.", "At Ga2, a coarser mesh of k-points changes the gradient by 14%.", "By Löwdin's projections, Ga1's p orbital along the axis of Vzz holds 0.98 electrons, and the two across it 0.98 each on average; Ga2's p orbital along the axis of Vzz holds 0.98 electrons, and the two across it 0.98 each on average. These counts move charge from anions to cations, so they compare only between sites with like neighbours, and to about 0.03 electron. In our tests an imbalance of under 0.2 electron followed the gradient poorly.", "At V1, V2, V3, V4, V5 and Ni, a coarser mesh of k-points may change the gradient by up to a quarter, or by 0.04 × 10²¹ V/m² where it is small.", "Where the asymmetry is near 1, Vzz's sign and axis say little.", "The remaining notes are on the crystal's structure and ground state.", "The magnetic order is undecided, since the lowest states are too close to rank with confidence."]}, "run_times": {"this_property": ["Our DFT code, r²SCAN single point with electric field gradients, 2 runs (16 atoms, spin-polarised): 4.9 min (448 k-points) and 8.8 min (900 k-points) on 16 vCPUs (AMD EPYC).", "Our DFT code, r²SCAN single point (16 atoms, 448 k-points, spin-polarised): 5.8 min on 16 vCPUs (AMD EPYC).", "Together these used 5.2 vCPU-hours."]}}